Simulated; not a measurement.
{"formula": "La3Y", "space_group": "C2/m", "property": "orbital make-up of the electronic states", "method": {"name": "r²SCAN, with Löwdin's projections of the states", "program": "our DFT code", "known_error": "In our tests on 61 crystals, our DFT code and VASP agreed within 0.05 eV on a centre and 1 point on a share nine times in ten, but another choice of orbitals often changes a share by 10 to 60% of itself, and typically moves a centre by 0.1 eV, or by 0.3 for an early metal's d and 0.7 for a metal's p."}, "notes": ["Our DFT code projects the states on free atoms' orbitals, made orthogonal by Löwdin's method, and our own script averages over energy, so counts and shares are approximate.", "A shell's centre is the mean energy of the middle 80% of its filled states, over all its element's atoms, and its marks are the means around their 10% and 90% points. Its count includes its share of the bonds, so a formally empty shell has one too.", "Energies are from the Fermi level, and states are counted down to −12 eV, or −17 for La 5d and Y 4d. A shell may have gaps between its marks, so its centre is a mean and needn't be a level. Weight in a distant band can pull a mark far out, and the centre too.", "Densities of states are of both spins, and are converged to about 5%, except beside narrow peaks and in dips. Those at the Fermi level are averaged over about 0.1 eV, so beside a steep edge they take in its tail.", "The rest of the states lies in shells that aren't named, such as most elements' outer s, or in no orbital, as between the atoms. Most metals' empty p shells aren't projected on, so their neighbours' counts and shares take in part of that weight.", "The d shells of La and Y are wide enough to take in part of the neighbours' states, so their weight in the filled states and at the Fermi level can be too high.", "The f shell of La is empty in the free atom, so its count is mixed in from other states, and its weight in the filled states and at the Fermi level depends much on the projection."], "caution": "The crystal's structure or ground state is in some doubt; see the notes after the results.", "structure": {"cell": {"a": 12.401, "b": 3.724, "c": 6.404, "beta": 99.93}, "sites": [["La", "2a", 0, 0, 0], ["La", "4i", 0.2494, 0, 0.7471], ["Y", "2d", 0, 0.5, 0.5]], "relaxed_in": "r²SCAN", "starting_structure": "a calculated one from the Alexandria database"}, "values": {"filled_shells": {"La 5d": {"electrons_per_atom": 2.4, "centre_eV": -0.92, "lower_mark_eV": -1.8, "upper_mark_eV": -0.2}, "La 4f": {"electrons_per_atom": 0.1, "centre_eV": -0.57, "lower_mark_eV": -1.3, "upper_mark_eV": -0.1}, "Y 4d": {"electrons_per_atom": 1.8, "centre_eV": -0.86, "lower_mark_eV": -1.6, "upper_mark_eV": -0.2}}, "states_at_the_fermi_level_per_eV_per_atom": 1.31, "mean_states_per_eV_per_atom_in_ranges_from_the_fermi_level": {"−1.5 to 0 eV": 1.52, "−0.3 to 0 eV": 1.26, "0 to 0.3 eV": 1.4, "0 to 1.5 eV": 1.66}, "shares_at_the_fermi_level_percent": {"La 5d": 65, "Y 4d": 19, "La 4f": 8, "the rest": 9}, "states_at_the_fermi_level_per_eV_per_atom_of_its_element": {"La 5d": 1.13, "La 4f": 0.13, "Y 4d": 1.01}}, "ground_state": {"method": "r²SCAN", "program": "our DFT code", "energy_above_hull_meV_per_atom": 19, "magnetic_order": "antiferromagnetic"}, "notes_on_the_results": {"notes": ["Within 1.5 eV of the Fermi level the density of states, per eV and atom and averaged over about 0.1 eV, is highest (1.94) at +1.10 eV. Within 1.5 eV of the Fermi level it is lowest (1.15) at the lower end of that range.", "The remaining notes are on the crystal's structure and ground state.", "Another structure of this formula, one built by analogy with a form of Nd₃Y, in space group P-6m2, lies 13 meV per atom below the crystal.", "DFT often gives a metal weak moments that the real one lacks, so this one's may not be real."]}, "run_times": {"this_property": ["Our DFT code, r²SCAN single point with density of states, 2 runs (8 atoms, 10×10×10 k-mesh, 18×18×18 k-mesh for the density of states, spin-polarised): 8.7 to 11 min each on 16 vCPUs (Intel Xeon).", "Our DFT code, r²SCAN single point with density of states, 2 runs (8 atoms, 15×15×15 k-mesh, 18×18×18 k-mesh for the density of states, spin-polarised): 6.5 to 7.9 min each on 32 vCPUs (Intel Xeon).", "Together these used 13 vCPU-hours."]}}